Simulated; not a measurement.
{"formula": "Rb3CoO4", "space_group": "Imm2", "property": "band gap", "method": {"name": "HSE06, without phonons or spin–orbit coupling, but for the values that name the coupling", "program": "dft", "known_error": "In our tests on eight compounds of Cr, Fe, Co or Ni without moments, HSE06's gap was always wider than the measured one, by 0.5 to 2.3 eV, about as much as it lay above plain r²SCAN's."}, "notes": ["If this gap lies between the filled and the empty d levels of Co, HSE06 may overstate it, since in pyrite it sets such levels over 1 eV farther apart than GW does (Zhang and Jiang, 2021, Front. Chem. 9, 747972).", "Coordinates of k are in the reciprocal axes of the conventional cell."], "caution": "The crystal's structure or ground state is in some doubt; see the notes after the results.", "values": {"band_gap_eV": 3.02, "gap_type": "direct", "valence_top_at": "zone-boundary point k = (0, 1, 0)", "conduction_bottom_at": "zone-boundary point k = (0, 1, 0)", "least_direct_gap_eV": 3.02, "band_gap_with_spin_orbit_eV": 3.02}, "structure": {"cell": {"a": 6.016, "b": 8.407, "c": 6.353}, "sites": [["Rb", "2a", 0, 0, 0], ["Rb", "4d", 0, 0.2393, 0.4743], ["Co", "2b", 0, 0.5, 0.0298], ["O", "4c", 0.2751, 0, 0.6875], ["O", "4d", 0, 0.3328, 0.8834]], "relaxed_in": "r²SCAN+U (U = 2.3 eV on Co)", "starting_structure": "a calculated one from the Alexandria database"}, "ground_state": {"method": "r²SCAN+U", "program": "dft", "energy_above_hull_meV_per_atom": 101, "band_gap_eV": 1.61, "magnetic_order": "none"}, "notes_on_the_results": {"notes": ["Spin–orbit coupling doesn't change the gap in r²SCAN on this structure, and so is taken not to change HSE06's.", "The remaining notes are on the crystal's structure and ground state.", "The crystal's relaxation began in space group C2 with 8 atoms in the primitive cell, and ended within 0.03 Å of the higher symmetry of space group Imm2.", "Another structure of this formula, one built by analogy with a form of K₃CoO₄, in space group Pnma, lies 63 meV per atom below the crystal."]}, "run_times": {"this_property": ["HSE06 single point with band energies (8 atoms, 60 k-points, bands at 6 k-points): 13 s on 16 vCPUs (AMD EPYC).", "r²SCAN single point, 2 runs (8 atoms): 9 s (60 k-points) and 21 s (6×6×6 k-mesh) on 4 vCPUs (Intel Xeon).", "r²SCAN single point with band energies, 3 runs (8 atoms, 60 k-points): from 11 s (bands at 25 k-points) to 28 s (bands at 134 k-points) on 4 vCPUs (Intel Xeon), summing to 50 s.", "r²SCAN+SOC single point with band energies (8 atoms, 60 k-points, with a search for the band edges over many further k-points): 17 s on 16 vCPUs (AMD EPYC).", "Together these used 13 vCPU-minutes.", "Of these, the runs added for a hybrid functional (methods run: HSE06) used 3.5 vCPU-minutes.", "Of these, the runs added for a study of the band edges with spin–orbit coupling (methods run: r²SCAN, r²SCAN+SOC) used 9.9 vCPU-minutes.", "A calculation may also rest on runs that weren't added for it."]}}